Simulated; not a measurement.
{"formula": "CeSI", "space_group": "Pbca", "property": "a calculation that gave no result", "of": {"calculation": "the dielectric response"}, "method": {"name": "the dielectric response, for the crystal as relaxed in r²SCAN+rVV10", "program": "dft"}, "notes": ["Perturbation theory here doesn't take r²SCAN+rVV10 with spin. So this calculation moves atoms for the vibrations and the Born charges, and takes the electronic permittivity from HSE06, or failing that from PBEsol. It also repeats the whole in PBEsol, for comparison.", "The remaining notes are on the crystal's structure and ground state.", "A real form can lie above another if it is made at high pressure or temperature. DFT can also misrank two forms, as r²SCAN puts rutile above anatase, and hcp Co above bcc.", "r²SCAN leaves the 4f electron of trivalent Ce at the Fermi level, which can make an insulator a metal. A partly filled 4f shell has several states in r²SCAN, and a calculation can end in one that is up to 0.1 eV per atom above the lowest.", "r²SCAN+rVV10 can choose the wrong magnetic order, or give one to a crystal that really has none."], "caution": "The crystal's structure or ground state is in some doubt; see the notes after the results.", "structure": {"cell": {"a": 7.041, "b": 14.353, "c": 7.34}, "sites": [["Ce", "8c", 0.2425, 0.0839, 0.0289], ["S", "8c", -0.0004, 0.5242, 0.7576], ["I", "8c", 0.1835, 0.6989, 0.4072]], "relaxed_in": "r²SCAN+rVV10", "starting_structure": "a measured one from the Crystallography Open Database"}, "ground_state": {"method": "r²SCAN+rVV10", "program": "dft", "energy_above_hull_meV_per_atom": 6, "magnetic_order": "ferromagnetic", "kind_of_order_is_decided_in_this_method": false}, "notes_on_the_results": {"notes": ["The electrons, or their response, did not reach self-consistency.", "The remaining notes are on the crystal's structure and ground state.", "The crystal lies 6 meV per atom above another structure of this formula, one built by analogy with a form of SmSI, in space group R-3m.", "The magnetic order is undecided, since the lowest states are too close to rank with confidence.", "Beside the open 4f shell of trivalent Ce, the gap in r²SCAN+rVV10 usually opens at the 4f levels, and one of this size was typically a third of HSE06's in our tests."]}, "run_times": {"this_calculation": ["r²SCAN+rVV10 finite-difference Γ-point phonons with their ground state, with its SCF unconverged, 2 runs (24 atoms, 36 k-points, spin-polarised): 6.6 to 13 min each on 16 vCPUs (Intel Xeon)."]}}